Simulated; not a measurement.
{"formula": "La2PdPt3Sn4", "space_group": "P-4m2", "property": "Mössbauer parameters", "of": {"nucleus": "119Sn"}, "method": {"name": "r²SCAN", "program": "dft", "known_error": "In our tests its isomer shifts missed 27 measured ones by 0.12 mm/s on average, and its splittings were typically a quarter off, and too large for tin(II)."}, "notes": ["The parameters are for atoms at rest. Velocities are for the γ ray of 23.87 keV. The splitting has the sign of eQVzz, for the excited level's tabulated quadrupole moment Q of −132 mb (Stone, IAEA, INDC(NDS)-0833, 2021). A site's number counts its element's sites in the structure's order.", "The isomer shift is against CaSnO₃ or SnO₂, from the density at the nucleus by a straight line that is fitted to the measured shifts of 27 sites. How well it ranks similar crystals hasn't been tested.", "Spin–orbit coupling is left out, which can move the gradients at and beside Pt and Sn. In our tests it moved some heavy elements' by next to nothing, and Bi's in Bi₂Se₃ by over half."], "structure": {"cell": {"a": 4.63, "c": 10.603}, "sites": [["La", "2g", 0, 0.5, 0.245], ["Pd", "1a", 0, 0, 0], ["Pt", "1b", 0.5, 0.5, 0], ["Pt", "2g", 0, 0.5, 0.6275], ["Sn", "1c", 0.5, 0.5, 0.5], ["Sn", "1d", 0, 0, 0.5], ["Sn", "2g", 0, 0.5, 0.8748]], "relaxed_in": "r²SCAN", "starting_structure": "a calculated one from the Alexandria database"}, "values": {"sites": {"Sn1": {"isomer_shift_mm_per_s": 1.6, "quadrupole_splitting_mm_per_s": 0.81, "Vzz_1e21_V_per_m2": -9.79, "asymmetry": 0, "Vzz_axis": "along c"}, "Sn2": {"isomer_shift_mm_per_s": 1.59, "quadrupole_splitting_mm_per_s": 0.8, "Vzz_1e21_V_per_m2": -9.69, "asymmetry": 0, "Vzz_axis": "along c"}, "Sn3": {"isomer_shift_mm_per_s": 1.61, "quadrupole_splitting_mm_per_s": -0.13, "Vzz_1e21_V_per_m2": 1.48, "asymmetry": 0.67, "Vzz_axis": "at right angles to c"}}, "mean_isomer_shift_mm_per_s": 1.6}, "ground_state": {"method": "r²SCAN", "program": "dft", "energy_above_hull_meV_per_atom": 2, "magnetic_order": "none"}, "notes_on_the_results": {"notes": ["By Löwdin's projections, Sn1's valence shell holds 1.37 s and 2.80 p electrons, of which the p orbital along the axis of Vzz holds 1.05 electrons, and the two across it 0.88 each on average; Sn2's valence shell holds 1.37 s and 2.80 p electrons, of which the p orbital along the axis of Vzz holds 1.05 electrons, and the two across it 0.88 each on average; Sn3's valence shell holds 1.39 s and 2.91 p electrons, of which the p orbital along the axis of Vzz holds 0.97 electrons, and the two across it 0.97 each on average. These counts move charge from anions to cations, so they compare only between sites with like neighbours, and to about 0.03 electron. In our tests an imbalance of under 0.2 electron followed the gradient poorly. In a few test crystals an s electron was worth about +3.6 mm/s of shift, and a p electron −0.4."]}, "run_times": {"this_property": ["r²SCAN single point with electric field gradients (10 atoms, 1,690 k-points): 32 s on 16 vCPUs (AMD EPYC).", "r²SCAN single point with electric field gradients (10 atoms, 784 k-points): 53 s on 4 vCPUs (AMD EPYC).", "r²SCAN single point (10 atoms, 384 k-points): 31 s on 4 vCPUs (AMD EPYC).", "Together these used 14 vCPU-minutes."]}}